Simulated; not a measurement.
{"formula": "Cs3Tl3CdBr8", "space_group": "R-3m", "property": "spin–orbit splittings at the band edges", "method": {"name": "r²SCAN with spin–orbit coupling", "program": "dft", "known_error": "In our tests on 11 semiconductors with no atom heavier than tellurium, r²SCAN's split-off energies were typically 5% under the measured ones (in Carrier and Wei, arXiv:cond-mat/0403409), while its gaps are usually too narrow, and its spin splittings have had only one test against measurement (Sakano et al., arXiv:1205.3005)."}, "notes": ["The bands, and so the gap, were made self-consistent with spin–orbit coupling, with no atom moved.", "The crystal has an inversion, which with time reversal keeps every level twofold, so no band's spins are split.", "The ground state's gap with the coupling is from another run, whose band edges were sought in another way.", "Coordinates of k are in the reciprocal axes of the conventional cell.", "The remaining notes are on the crystal's structure and ground state.", "Without spin–orbit coupling, the gap in r²SCAN+rVV10 of a halide of Tl or Pb is typically about 10% too narrow.", "With spin–orbit coupling a gap in r²SCAN+rVV10 is usually too narrow, so it needn't be nearer the real one than the gap without."], "values": {"r²SCAN_gap_without_the_coupling_eV": 3.54, "r²SCAN_gap_with_the_coupling_eV": 3.38, "valence_top_at": "zone-boundary point k = (0, 0, 1.5)", "conduction_bottom_at": "zone-boundary point k = (0, 0, 1.5)", "valence_spin_splitting_meV": 0, "valence_spin_splitting_coefficient_α_eV_Å": 0, "conduction_spin_splitting_meV": 0, "conduction_spin_splitting_coefficient_α_eV_Å": 0}, "structure": {"cell": {"a": 9.9, "c": 22.28}, "sites": [["Cs", "9d", 0.5, 0, 0.5], ["Tl", "9e", 0.5, 0, 0], ["Cd", "3b", 0, 0, 0.5], ["Br", "6c", 0, 0, 0.2587], ["Br", "18h", 0.1334, 0.8666, 0.5739]], "relaxed_in": "r²SCAN+rVV10", "starting_structure": "a calculated one from the Alexandria database"}, "ground_state": {"method": "r²SCAN+rVV10", "program": "dft", "energy_above_hull_meV_per_atom": 68, "magnetic_order": "none"}, "notes_on_the_results": {"notes": ["Without the coupling, the valence edge at the zone-boundary point k = (0, 0, 1.5) has three levels within 219 meV. With it, the second pair of levels there lies 40 meV lower than the first, and the third 234 meV lower. The closest fit to one threefold level has a split-off energy of 53 meV. That doesn't count as a value, since unrelated levels can fit an energy so far under their spread by chance.", "Without the coupling, the conduction edge isn't a threefold level that lies clear of the other bands, so it gets no split-off energy."]}, "run_times": {"this_property": ["r²SCAN single point, 2 runs (15 atoms): 8 s (16 k-points) and 20 s (4×4×4 k-mesh) on 4 vCPUs (Intel Xeon).", "r²SCAN single point with band energies, 2 runs (15 atoms, 16 k-points): 6 s (bands at 25 k-points) and 33 s (bands at 27 k-points) on 16 vCPUs (Intel Xeon).", "r²SCAN single point with band energies (15 atoms, 16 k-points, bands at 12 k-points): 16 s on 4 vCPUs (Intel Xeon).", "r²SCAN+SOC single point with band energies (15 atoms, 16 k-points, with a search for the band edges over many further k-points): 47 s on 16 vCPUs (Intel Xeon).", "Together these used 26 vCPU-minutes."]}}